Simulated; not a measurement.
{"formula": "BiICl4", "space_group": "C2/c", "property": "electric field gradients and quadrupole couplings", "method": {"name": "r²SCAN+rVV10", "program": "dft", "known_error": "In our tests on 74 crystals, 83 quadrupole couplings of various elements lay typically 10% from the measured ones, and within 25% four times in five, though small ones can be far off."}, "notes": ["The gradients are for atoms at rest. Vzz is the tensor's principal value of largest size. A coupling is the size of eQVzz/h, for the isotope's tabulated quadrupole moment Q (Stone, IAEA, INDC(NDS)-0833, 2021, and for Bi arXiv:2503.19488). A site's number counts its element's sites in the structure's order. The gradients are calculated with harder PAW data than usual, which can change the gradients at elements other than Bi by about a tenth.", "Spin–orbit coupling is left out, which can move the gradients at and beside Bi and I. In our tests it moved some heavy elements' by next to nothing, and Bi's in Bi₂Se₃ by over half.", "The remaining notes are on the crystal's structure and ground state.", "The gap of a halide in r²SCAN+rVV10 is typically 25 to 35% too narrow, by our tests.", "With spin–orbit coupling a gap in r²SCAN+rVV10 is usually too narrow, so it needn't be nearer the real one than the gap without."], "caution": "The crystal's structure or ground state is in some doubt; see the notes after the results.", "structure": {"cell": {"a": 5.983, "b": 19.847, "c": 6.654, "beta": 92.77}, "sites": [["Bi", "4e", 0, 0.0621, 0.25], ["I", "4e", 0, 0.6653, 0.25], ["Cl", "8f", 0.2544, 0.0319, 0.5969], ["Cl", "8f", 0.1699, 0.1616, -0.0109]], "relaxed_in": "r²SCAN+rVV10", "starting_structure": "a calculated one from the Alexandria database"}, "values": {"sites": {"Bi": {"Vzz_1e21_V_per_m2": 10.5, "asymmetry": 0.51, "Vzz_axis": "at 64° to its shortest bond (to Cl)", "isotope": "209Bi", "quadrupole_coupling_size_MHz": 108, "highest_NQR_line_MHz": 17.5}, "I": {"Vzz_1e21_V_per_m2": 178, "asymmetry": 0.02, "isotope": "127I", "quadrupole_coupling_size_MHz": 2968, "highest_NQR_line_MHz": 890}, "Cl1": {"Vzz_1e21_V_per_m2": -11.7, "asymmetry": 0.68, "isotope": "35Cl", "quadrupole_coupling_size_MHz": 23.0, "highest_NQR_line_MHz": 12.4}, "Cl2": {"Vzz_1e21_V_per_m2": 18.6, "asymmetry": 0.63, "isotope": "35Cl", "quadrupole_coupling_size_MHz": 36.7, "highest_NQR_line_MHz": 19.5}}}, "ground_state": {"method": "r²SCAN+rVV10", "program": "dft", "energy_above_hull_meV_per_atom": 56, "magnetic_order": "none"}, "notes_on_the_results": {"notes": ["By Löwdin's projections, Bi's p orbital along the axis of Vzz holds 0.59 electrons, and the two across it 0.62 each on average. These counts move charge from anions to cations, so they compare only between sites with like neighbours, and to about 0.03 electron. In our tests an imbalance of under 0.2 electron followed the gradient poorly.", "The remaining notes are on the crystal's structure and ground state.", "The crystal's relaxation moved far from the starting structure."]}, "run_times": {"this_property": ["r²SCAN+rVV10 single point with electric field gradients (12 atoms, 108 k-points, 800 eV cutoff): 14 s on 16 vCPUs (AMD EPYC).", "r²SCAN+rVV10 single point (12 atoms, 108 k-points): 8 s on 16 vCPUs (AMD EPYC).", "Together these used 5.9 vCPU-minutes."]}}